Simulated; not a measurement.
{"formula": "K2TlI3", "space_group": "Immm", "property": "effective masses", "method": {"name": "r²SCAN+rVV10 without spin–orbit coupling or phonons, as the bare bands' conductivity masses, averaged over each edge's carriers at 300 K", "program": "The DFT code and BoltzTraP2 26.3.1", "known_error": "Without spin–orbit coupling, masses in compounds of Tl, Pb, Bi, Po or At can be far off, and in our tests on two lead chalcogenides were about four times the measured ones or more."}, "notes": ["A carrier's mass is the harmonic mean over directions.", "The distance to the next band is the least at one k-point, among the states within 0.1 eV of the edge.", "Spin–orbit coupling on its heavy atoms can change the masses markedly.", "Coordinates of k are in the reciprocal axes of the conventional cell.", "The remaining notes are on the crystal's structure and ground state.", "Without spin–orbit coupling, the gap in r²SCAN+rVV10 of a halide of Tl or Pb is typically about 10% too narrow.", "With spin–orbit coupling a gap in r²SCAN+rVV10 is usually too narrow, so it needn't be nearer the real one than the gap without."], "structure": {"cell": {"a": 4.936, "b": 6.984, "c": 14.871}, "sites": [["K", "4i", 0, 0, 0.3341], ["Tl", "2a", 0, 0, 0], ["I", "2d", 0.5, 0, 0.5], ["I", "4j", 0.5, 0, 0.1674]], "relaxed_in": "r²SCAN+rVV10", "starting_structure": "a calculated one from the Alexandria database"}, "values": {"electron_mass_mₑ": 0.49, "electron_masses_by_direction_mₑ": {"along b": 0.2, "along a": 1.4, "along c": 2.1}, "electron_density_of_states_mass_mₑ": 1.6, "effective_density_of_conduction_states_at_300_K_per_cm3": 4.9e+19, "conduction_bottom_at": "zone-boundary point k = (0, 0.5, 0.5)", "distance_to_the_next_conduction_band_eV": 0.05, "hole_mass_mₑ": 0.94, "hole_masses_by_direction_mₑ": {"along b": 0.33, "along a": 7.9, "along c": 32}, "hole_density_of_states_mass_mₑ": 5.0, "effective_density_of_valence_states_at_300_K_per_cm3": 2.8e+20, "valence_top_at": "near k = (0.17, 0.5, 0.5)", "distance_to_the_next_valence_band_eV": 0.76}, "ground_state": {"method": "r²SCAN+rVV10", "program": "dft", "energy_above_hull_meV_per_atom": 8, "magnetic_order": "none"}, "run_times": {"this_property": ["r²SCAN+rVV10 single point with band energies, 2 runs (6 atoms, 48 k-points): 6 s (bands at 1 k-point) and 24 s (bands at 42 k-points) on 4 vCPUs (Intel Xeon).", "r²SCAN+rVV10 single point with band energies, 5 runs (6 atoms, 48 k-points): from 7 s (bands at 193 k-points) to 23 s (bands at 320 k-points) on 16 vCPUs (Intel Xeon), summing to 69 s.", "BoltzTraP2, band interpolation and Boltzmann transport (6 atoms, 3 bands, 720 irreducible k-points): 16 s on 4 vCPUs (AMD EPYC).", "Together these used 21 vCPU-minutes."]}}